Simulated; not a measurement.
{"formula": "CaMgCu", "space_group": "Cmcm", "property": "Bader charges", "method": {"name": "r²SCAN, with Bader's analysis of the density", "program": "our DFT code", "known_error": "In our tests on over 100 crystals, our DFT code's and VASP's mean charges of an element differed by 0.01 e in the median, and by about 0.3 e at most, in perchlorates, where our DFT code's match a calculation with all the electrons."}, "notes": ["A Bader charge is not an oxidation state: in a salt it's usually smaller, and in an alloy it also counts how the atoms share the space.", "Our own script averages the atoms' charges, and gives any maximum of the density on a bond between two like atoms of a non-metal or metalloid to those atoms.", "Electrons between the atoms, as in an electride, count as an atom's unless the density has a maximum there."], "structure": {"cell": {"a": 4.314, "b": 10.667, "c": 5.943}, "sites": [["Ca", "4c", 0, 0.2933, 0.25], ["Mg", "4a", 0, 0, 0], ["Cu", "4c", 0, 0.5797, 0.25]], "relaxed_in": "r²SCAN", "starting_structure": "a calculated one from the Alexandria database"}, "values": {"mean_charges_e": {"Ca": 1.29, "Mg": 1.03, "Cu": -2.32}, "mean_basin_volumes_Å3": {"Ca": 16.3, "Mg": 12.8, "Cu": 39.3}}, "ground_state": {"method": "r²SCAN", "program": "our DFT code", "energy_above_hull_meV_per_atom": 32, "magnetic_order": "none"}, "notes_on_the_results": {"notes": ["The remaining notes are on the crystal's structure and ground state.", "Another structure of this formula, one from Alexandria in space group Pnma, lies 15 meV per atom below the crystal."]}, "run_times": {"this_property": ["Our DFT code, r²SCAN single point with Bader charges (6 atoms, 672 k-points): 33 s on 4 vCPUs (Intel Xeon)."]}}